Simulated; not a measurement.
{"formula": "HgPt2Se3", "space_group": "P-3m1", "property": "optical response and colour of a metal", "method": {"name": "r²SCAN", "program": "dft", "known_error": "In our tests on 21 metals, its reflectance near 633 nm missed the measured one by 4 percentage points in the median, but by 19 to 28 in copper, TiN and AuAl₂, and in an earlier test by 38 in VN."}, "notes": ["The spectrum is that of independent particles, without local fields or spin–orbit coupling. The free electrons' damping isn't calculated, but taken as 0.1 eV. The transitions between bands are smeared by 0.1 eV, and their lifetimes, which would smooth peaks and dips, are left out.", "A reflectance is a flat surface's at normal incidence, and the colour is that of its mirror reflection in daylight. They and ε are means over polarisations. The film is free-standing and has that mean ε, and the sunlight is AM1.5G. The sphere is far smaller than the wavelength, and a value for a range is a mean over photon energy. The dip is the lowest clear local minimum from 390 to 750 nm, and its place is only rough.", "The lowest plasmon is taken as the first energy at which ε₁ rises through zero with an ε₂ under 2, or under 5 if that zero is sharp. The strongest peak of energy loss can lie far higher. Over 8 eV ε₁ often grazes zero, so the plasmon can be many eV wide, and another zero could have counted. Its energy hasn't been tested against measurement."], "structure": {"cell": {"a": 7.433, "c": 5.399}, "sites": [["Hg", "2d", "1/3", "2/3", 0.3475], ["Pt", "1a", 0, 0, 0], ["Pt", "3e", 0.5, 0, 0], ["Se", "6i", 0.1723, 0.8277, 0.7639]], "relaxed_in": "r²SCAN", "starting_structure": "a calculated one from the Materials Project"}, "values": {"unscreened_plasma_energy_of_free_electrons_eV": 1.72, "least_unscreened_plasma_energy_over_polarisations_eV": 1.35, "polarisation_of_plasmon_and_onset": "across c", "lowest_plasmon_eV": 17.95, "interband_onset_eV": null, "reflectance_percent": {"450 nm": 44, "550 nm": 48, "633 nm": 47, "650 nm": 46}, "permittivity_at_633_nm": {"ε1": 9.4, "ε2": 18}, "dip_in_reflectance": {"wavelength_nm": 710, "reflectance_percent": 43}, "interband_ε2": {"0.5 eV": 46, "0.75 eV": 31, "1 eV": 17, "1.25 eV": 21, "1.5 eV": 17, "2 eV": 19, "3 eV": 16, "5 eV": 7.2}, "colour_CIELAB": {"L*": 75, "a*": -1, "b*": 3, "C*": 3}, "sunlight_absorbed_by_an_opaque_piece_percent": 52, "daylight_through_a_10_nm_film_percent": 25, "width_of_hyperbolic_range_eV": 0.0, "absorption_of_a_small_sphere_in_water_um2_per_um3": {"400 to 700 nm": 13, "700 to 1350 nm": 5.6}, "mean_interband_ε2_from_800_to_2500_nm": 24}, "ground_state": {"method": "r²SCAN", "program": "dft", "energy_above_hull_meV_per_atom": 0, "magnetic_order": "none"}, "notes_on_the_results": {"notes": ["The DFT code found the electrons' ground state again for the spectrum, with its own PAW datasets, at the structure that an earlier build had relaxed. The spectrum's ε₁ includes, at each photon energy, the part from the empty bands above those that are summed, and from the atoms' cores where their datasets allow that.", "The free electrons' plasma energy is 1.72 eV (1.9 across c and 1.4 along c). The plasmon is given for light polarised across c, where the crystal conducts best. That polarisation's ε₁ first rises through zero at 0.19 eV, but with an ε₂ of 129 that is too damped to count as a plasmon. The lowest zero that is sharp, or has little loss, is the plasmon at 17.95 eV.", "For light polarised across c, the ε₂ of the transitions between bands is already over 1 at 0.3 eV, the lowest energy that is looked at, so no onset is given. A clear window, in which it stays under 1 just above the plasmon, is looked for only where the plasmon lies under 5 eV.", "Between 0.5 and 5 eV, a small sphere of it in water absorbs with its most prominent peak at 3.96 eV, where its cross-section for each volume is 52 μm² per μm³ and ε is −1.1 + 7.1i for the polarisation that absorbs most. The sphere's plasmon needs ε₁ near −3.5 and a small ε₂.", "From 3.46 eV to 4.09 eV, ε₁ is negative for one polarisation and positive for another, and that is the widest of several such stretches. But to count as hyperbolic it has to be larger in size than ε₂ in both, and no such range is 0.05 eV wide. Within that stretch it comes nearest at 3.64 eV, where ε is −2.5 + 9.9i across c and 0.82 + 7.9i along c."]}, "run_times": {"this_property": ["r²SCAN single point with independent-particle optics (12 atoms, 252 k-points, 95 empty bands, k·p interpolation between 63 of the k-points): 33 s on 16 vCPUs (Intel Xeon)."]}}